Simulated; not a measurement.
{"formula": "BaSb", "space_group": "P-62m", "property": "relaxed structure and formation energy", "method": {"name": "r²SCAN+rVV10", "program": "dft", "known_error": "On compounds with a large volume per atom in our tests, it missed measured formation enthalpies by 0.06 eV per atom and volumes by 1.7% on average. Its competing phases and elements may have used one too. Put on one zero, their energies agreed within 0.13 meV per atom in nine of ten, but about one magnetic run in fifty ended in another state."}, "notes": ["A learned potential took the relaxation's first steps, and DFT finished it. No distortion of lower symmetry was looked for, except any that an order of spins or orbitals brings, so the crystal may be unstable against one.", "The values with spin–orbit coupling rest on a further run, with no atom moved. All the others leave it out.", "The hull is built from a list of measured and predicted phases of these elements, in the same method. Most of those were relaxed by a learned potential and then loosely by DFT, which in a few left the potential's cell as it was.", "A label such as Ba1 counts that element's sites, in the structure's order.", "The formation energy is relative to bcc Ba and rhombohedral Sb.", "Our list of phases has no other structure of this formula, so none was compared.", "With spin–orbit coupling a gap in r²SCAN+rVV10 is usually too narrow, so it needn't be nearer the real one than the gap without."], "caution": "Some of these results are doubtful; see the notes after them.", "structure": {"cell": {"a": 9.282, "c": 6.895}, "sites": [["Ba", "3f", 0.3137, 0, 0], ["Ba", "3g", 0.6482, 0, 0.5], ["Sb", "2e", 0, 0, 0.2925], ["Sb", "4h", "1/3", "2/3", 0.2125]], "relaxed_in": "r²SCAN+rVV10", "before_relaxation": {"source": "a calculated one from the Open Quantum Materials Database", "space_group": "P-62m", "cell": {"a": 9.415, "c": 6.869}, "sites": [["Ba", "3f", 0.3176, 0, 0], ["Ba", "3g", 0.6519, 0, 0.5], ["Sb", "2e", 0, 0, 0.2873], ["Sb", "4h", "1/3", "2/3", 0.2174]]}}, "values": {"formation_energy_eV_per_atom": -1.221, "energy_above_hull_meV_per_atom": 2, "cohesive_energy_eV_per_atom": 3.73, "band_gap_eV": 0.42, "gap_is_direct": false, "least_direct_gap_eV": 0.81, "density_g_per_cm3": 5.02, "volume_Å3_per_atom": 42.87, "magnetic_order": "none", "formation_energy_with_spin_orbit_eV_per_atom": -1.224, "band_gap_with_spin_orbit_eV": 0.26, "least_direct_gap_with_spin_orbit_eV": 0.74, "dimensions_of_bonding": 3, "is_polar": false, "nearest_neighbours_Å": {"Sb–Sb": 2.86, "Ba–Sb": 3.51}, "neighbours": {"Ba1": "6 Sb (4 at 3.51 and 2 at 3.54 Å)", "Ba2": "6 Sb (2 at 3.56 and 4 at 3.61 Å)", "Sb1": "1 Sb at 2.86 Å and 6 Ba (3 at 3.54 and 3 at 3.56 Å)", "Sb2": "1 Sb at 2.93 Å and 6 Ba (3 at 3.51 and 3 at 3.61 Å)"}, "lowest_mixture_of_other_formulas": [{"formula": "Ba5Sb4", "space_group": "Cmce", "share_of_atoms": 0.562, "formation_energy_eV_per_atom": -1.316, "structure_is_from": "the Materials Project"}, {"formula": "Ba3Sb4", "space_group": "Fdd2", "share_of_atoms": 0.438, "formation_energy_eV_per_atom": -1.104, "structure_is_by_analogy": true}], "energy_above_that_mixture_meV_per_atom": 2}, "notes_on_the_results": {"notes": ["With a gap as narrow as this crystal's, r²SCAN+rVV10 can put the wrong valley lowest, as it does in Ge.", "The relaxed crystal is itself among the listed phases, one from OQMD.", "No moments survive from a start with parallel spins.", "The band gap is indirect, from Γ to A. The least direct gap lies at A.", "In r²SCAN+rVV10, a gap as narrow as this crystal's is often half the real one, or less."]}, "run_times": {"relaxation_and_ground_state": ["The learned potential PET-MAD, first guess at the structure, which DFT may not use (12 atoms): 14 s on 4 vCPUs (AMD EPYC).", "r²SCAN+rVV10 single point, 2 runs (12 atoms, 36 k-points): 17 s and 27 s (spin-polarised) on 4 vCPUs (AMD EPYC).", "r²SCAN+rVV10 relaxation, 2 runs (12 atoms, 5 steps): 13 s (80 k-points) and 16 s (96 k-points) on 16 vCPUs (AMD EPYC).", "r²SCAN+rVV10 single point with band energies (12 atoms, 80 k-points, bands at 35 k-points): 16 s on 16 vCPUs (AMD EPYC).", "r²SCAN+rVV10 single point with band energies (12 atoms, 80 k-points, bands at 6 k-points): 29 s on 4 vCPUs (AMD EPYC).", "r²SCAN+rVV10+SOC single point with band energies, 2 runs (12 atoms, 36 k-points): 27 s (bands at 8 k-points) and 27 s (with a search for the band edges over many further k-points) on 16 vCPUs (AMD EPYC).", "Together these used 32 vCPU-minutes."]}}